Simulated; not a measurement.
{"formula": "LaCo5Zn7", "space_group": "Imm2", "property": "Bader charges", "method": {"name": "r²SCAN, with Bader's analysis of the density", "program": "our DFT code", "known_error": "In our tests on over 100 crystals, our DFT code's and VASP's mean charges of an element differed by 0.01 e in the median, and by about 0.3 e at most, in perchlorates, where our DFT code's match a calculation with all the electrons."}, "notes": ["Sites are numbered by element in the order of the structure's list, and are given only where an element's atoms differ by 0.05 e or more.", "A Bader charge is not an oxidation state: in a salt it's usually smaller, and in an alloy it also counts how the atoms share the space.", "Our own script averages the atoms' charges, and gives any maximum of the density on a bond between two like atoms of a non-metal or metalloid to those atoms.", "Electrons between the atoms, as in an electride, count as an atom's unless the density has a maximum there.", "The remaining notes are on the crystal's structure and ground state.", "r²SCAN puts the magnetic metals Cr, Fe and Co too low in energy beside many of their compounds, so one that has been made can seem unstable, most of all where that element is among its competing phases.", "r²SCAN can give a metal moments that are too large, or that the real one lacks, and can choose the wrong order."], "caution": "The crystal's structure or ground state is in some doubt; see the notes after the results.", "structure": {"cell": {"a": 4.87, "b": 8.678, "c": 8.778}, "sites": [["La", "2a", 0, 0, 0], ["Co", "2b", 0, 0.5, 0.2672], ["Co", "8e", 0.2493, 0.2448, 0.7642], ["Zn", "2a", 0, 0, 0.3488], ["Zn", "2a", 0, 0, 0.6599], ["Zn", "2b", 0, 0.5, 0.7427], ["Zn", "4d", 0, 0.2728, 0.512], ["Zn", "4d", 0, 0.35, 0.0143]], "relaxed_in": "r²SCAN", "starting_structure": "a calculated one from the Alexandria database"}, "values": {"mean_charges_e": {"La": 1.45, "Co": -0.24, "Zn": -0.03}, "charges_of_unlike_sites_e": {"Co1": -0.19, "Co2": -0.26, "Zn1": -0.02, "Zn2": 0.04, "Zn3": -0.1, "Zn4": -0.09, "Zn5": 0.01}, "mean_basin_volumes_Å3": {"La": 20.0, "Co": 13.4, "Zn": 14.1}}, "ground_state": {"method": "r²SCAN", "program": "our DFT code", "energy_above_hull_meV_per_atom": 71, "magnetic_order": "ferromagnetic", "kind_of_order_is_decided_in_this_method": false}, "notes_on_the_results": {"notes": ["The remaining notes are on the crystal's structure and ground state.", "The magnetic order is undecided, since the lowest states are too close to rank with confidence."]}, "run_times": {"this_property": ["Our DFT code, r²SCAN single point with Bader charges (13 atoms, 600 k-points, spin-polarised): 1.7 min on 16 vCPUs (AMD EPYC)."]}}